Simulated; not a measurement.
{"series": "Ions by the loss of CO from Fe(CO)3X, in the gas", "what_changes": "the ligand X", "about": "These values are gathered from the members' own records, and the series may have further members that aren't given here. A pair of members is compared in the methods that have both. The methods disagree on it if two put it in opposite orders, each by more than any stated margin, and it's otherwise too close to tell if one is within that margin. Signs are counted likewise. A percentage is null where the mean size is within the margin. Agreement between methods doesn't show that they're right.", "quantities": [{"quantity": "the threshold at 0 K of dissociative ionisation, in eV", "methods_and_checks": ["A threshold is the least energy that an electron has to bring for the parts at rest, with no barrier or resonance calculated, and a negative one means that the step gives out energy. Single points in PySCF, in a triple-zeta basis with diffuse functions (quadruple zeta for CCSD(T)), on ωB97X-D3(BJ) structures, with a shared spin–orbit shift and, unless the value is vertical, zero-point energy. A member may never have been made. Each ion has the lowest form that any start reached. Other isomers weren't searched for, and may lie lower. The check that follows covers only the members that are marked as within it. On 16 measured thresholds of dissociative ionisation (of halomethanes, three hydrides and three carbonyls), ωB97M-V is off by a mean of 0.25 eV (2.1%), which passes the limit of 3% that was set beforehand, as do its trends."], "members": [{"member": "e⁻ + FeH(CO)3 → FeH(CO)2⁺ + CO + 2 e⁻ (X = H)", "note": "ωB97M-V is 0.50 eV from CCSD(T) for this value, so the main value is unsure. CCSD(T) is unsure, since its triples move it by 0.91 eV for this value. Its own record has more doubts.", "ωB97M-V": 8.63, "PBE0-D3(BJ)": 9.08, "r²SCAN-D4": 9.79, "B2GP-PLYP-D3(BJ)": 9.66, "CCSD(T)": 9.12}, {"member": "e⁻ + FeF(CO)3 → FeF(CO)2⁺ + CO + 2 e⁻ (X = F)", "note": "The methods disagree on the spin of FeF(CO)3: the doublet is lower in r²SCAN-D4, by up to 0.13 eV. The relaxed FeF(CO)3 is taken as the quartet in every method. CCSD(T) is unsure, since its triples move it by 0.76 eV for this value. Its own record has more doubts.", "ωB97M-V": 8.18, "PBE0-D3(BJ)": 8.56, "r²SCAN-D4": 9.29, "B2GP-PLYP-D3(BJ)": 8.41, "CCSD(T)": 8.39}, {"member": "e⁻ + FeCl(CO)3 → FeCl(CO)2⁺ + CO + 2 e⁻ (X = Cl)", "note": "The methods disagree on the spin of FeCl(CO)3: the quartet is lower in ωB97M-V, by up to 0.09 eV. The relaxed FeCl(CO)3 is taken as the doublet in every method. ωB97M-V is 0.47 eV from CCSD(T) for this value, so the main value is unsure. Its own record has more doubts.", "ωB97M-V": 8.2, "PBE0-D3(BJ)": 8.61, "r²SCAN-D4": 9.52, "B2GP-PLYP-D3(BJ)": 9.14, "CCSD(T)": 8.67}, {"member": "e⁻ + FeBr(CO)3 → FeBr(CO)2⁺ + CO + 2 e⁻ (X = Br)", "note": "The methods disagree on the spin of FeBr(CO)3: the quartet is lower in ωB97M-V, by up to 0.05 eV. The relaxed FeBr(CO)3 is taken as the doublet in every method. ωB97M-V is 0.49 eV from CCSD(T) for this value, so the main value is unsure. Its own record has more doubts.", "ωB97M-V": 8.26, "PBE0-D3(BJ)": 8.67, "r²SCAN-D4": 9.54, "B2GP-PLYP-D3(BJ)": 9.23, "CCSD(T)": 8.74}, {"member": "e⁻ + FeI(CO)3 → FeI(CO)2⁺ + CO + 2 e⁻ (X = I)", "note": "The methods disagree on the spin of FeI(CO)3: the quartet is lower in ωB97M-V, by up to 0.02 eV. The relaxed FeI(CO)3 is taken as the doublet in every method. ωB97M-V is 0.48 eV from CCSD(T) for this value, so the main value is unsure. Its own record has more doubts.", "ωB97M-V": 8.33, "PBE0-D3(BJ)": 8.73, "r²SCAN-D4": 9.54, "B2GP-PLYP-D3(BJ)": 9.37, "CCSD(T)": 8.81}], "agreement": {"margin": 0.05, "all methods": {"on_each_member's_sign": {"agree": 5, "disagree": 0}, "on_each_pair's_order": {"agree": 6, "disagree": 0, "too_close_to_tell": 4}}, "PBE0-D3(BJ) against ωB97M-V": {"on_each_member's_sign": {"agree": 5, "disagree": 0}, "on_each_pair's_order": {"agree": 9, "disagree": 0, "too_close_to_tell": 1}, "mean_difference": 0.41, "mean_absolute_difference_as_percent_of_the_mean_size": 4.9, "mean_absolute_difference_in_changes_between_members_as_percent_of_their_mean_size": 14.6}, "r²SCAN-D4 against ωB97M-V": {"on_each_member's_sign": {"agree": 5, "disagree": 0}, "on_each_pair's_order": {"agree": 6, "disagree": 0, "too_close_to_tell": 4}, "mean_difference": 1.22, "mean_absolute_difference_as_percent_of_the_mean_size": 14.6, "mean_absolute_difference_in_changes_between_members_as_percent_of_their_mean_size": 52.4}, "B2GP-PLYP-D3(BJ) against ωB97M-V": {"on_each_member's_sign": {"agree": 5, "disagree": 0}, "on_each_pair's_order": {"agree": 9, "disagree": 0, "too_close_to_tell": 1}, "mean_difference": 0.842, "mean_absolute_difference_as_percent_of_the_mean_size": 10.1, "mean_absolute_difference_in_changes_between_members_as_percent_of_their_mean_size": 166.0}, "CCSD(T) against ωB97M-V": {"on_each_member's_sign": {"agree": 5, "disagree": 0}, "on_each_pair's_order": {"agree": 9, "disagree": 0, "too_close_to_tell": 1}, "mean_difference": 0.426, "mean_absolute_difference_as_percent_of_the_mean_size": 5.1, "mean_absolute_difference_in_changes_between_members_as_percent_of_their_mean_size": 55.3}}}, {"quantity": "the threshold at 0 K of dissociative attachment, with the electron on what remains, in eV", "methods_and_checks": ["A threshold is the least energy that an electron has to bring for the parts at rest, with no barrier or resonance calculated, and a negative one means that the step gives out energy. Single points in PySCF, in a triple-zeta basis with diffuse functions (quadruple zeta for CCSD(T)), on ωB97X-D3(BJ) structures, with a shared spin–orbit shift and, unless the value is vertical, zero-point energy. A member may never have been made. Each ion has the lowest form that any start reached. Other isomers weren't searched for, and may lie lower. Thresholds of attachment aren't checked against measurements."], "members": [{"member": "e⁻ + FeH(CO)3 → FeH(CO)2⁻ + CO (X = H)", "note": "The double hybrid lies 0.83 eV outside the other functionals' range for this value. Either side may be wrong, as where one determinant describes a species badly. In ωB97M-V, FeH(CO)2⁻ is a mixture of spins (⟨S²⟩ is 2.54, against 2.00 for a pure triplet), and no energy is corrected for that.", "ωB97M-V": -0.18, "PBE0-D3(BJ)": -0.08, "r²SCAN-D4": 0.05, "B2GP-PLYP-D3(BJ)": 0.89, "CCSD(T)": -0.01}, {"member": "e⁻ + FeF(CO)3 → FeF(CO)2⁻ + CO (X = F)", "note": "The methods disagree on the spin of FeF(CO)3: the doublet is lower in r²SCAN-D4, by up to 0.13 eV. The relaxed FeF(CO)3 is taken as the quartet in every method. In the reference determinant of B2GP-PLYP-D3(BJ), FeF(CO)3 is a mixture of spins (⟨S²⟩ is 4.19, against 3.75 for a pure quartet), which makes B2GP-PLYP-D3(BJ) less sure. Its own record has more doubts.", "ωB97M-V": -0.93, "PBE0-D3(BJ)": -1.03, "r²SCAN-D4": -1.2, "B2GP-PLYP-D3(BJ)": -0.69, "CCSD(T)": -1.1}, {"member": "e⁻ + FeCl(CO)3 → FeCl(CO)2⁻ + CO (X = Cl)", "note": "The methods disagree on the spin of FeCl(CO)3: the quartet is lower in ωB97M-V, by up to 0.09 eV. The relaxed FeCl(CO)3 is taken as the doublet in every method. The double hybrid lies 0.80 eV outside the other functionals' range for this value. Either side may be wrong, as where one determinant describes a species badly. Its own record has more doubts.", "ωB97M-V": -1.31, "PBE0-D3(BJ)": -1.32, "r²SCAN-D4": -1.27, "B2GP-PLYP-D3(BJ)": -0.47, "CCSD(T)": -1.25}, {"member": "e⁻ + FeBr(CO)3 → FeBr(CO)2⁻ + CO (X = Br)", "note": "The methods disagree on the spin of FeBr(CO)3: the quartet is lower in ωB97M-V, by up to 0.05 eV. The relaxed FeBr(CO)3 is taken as the doublet in every method. The double hybrid lies 0.76 eV outside the other functionals' range for this value. Either side may be wrong, as where one determinant describes a species badly. Its own record has more doubts.", "ωB97M-V": -1.32, "PBE0-D3(BJ)": -1.29, "r²SCAN-D4": -1.24, "B2GP-PLYP-D3(BJ)": -0.48, "CCSD(T)": -1.24}, {"member": "e⁻ + FeI(CO)3 → FeI(CO)2⁻ + CO (X = I)", "note": "The methods disagree on the spin of FeI(CO)3: the quartet is lower in ωB97M-V, by up to 0.02 eV. The relaxed FeI(CO)3 is taken as the doublet in every method. The double hybrid lies 0.74 eV outside the other functionals' range for this value. Either side may be wrong, as where one determinant describes a species badly. Its own record has more doubts.", "ωB97M-V": -1.34, "PBE0-D3(BJ)": -1.26, "r²SCAN-D4": -1.21, "B2GP-PLYP-D3(BJ)": -0.47, "CCSD(T)": -1.22}], "agreement": {"margin": 0.05, "all methods": {"on_each_member's_sign": {"agree": 4, "disagree": 1}, "on_each_pair's_order": {"agree": 4, "disagree": 3, "too_close_to_tell": 3}}, "PBE0-D3(BJ) against ωB97M-V": {"on_each_member's_sign": {"agree": 5, "disagree": 0}, "on_each_pair's_order": {"agree": 7, "disagree": 0, "too_close_to_tell": 3}, "mean_difference": 0.02, "mean_absolute_difference_as_percent_of_the_mean_size": 6.3, "mean_absolute_difference_in_changes_between_members_as_percent_of_their_mean_size": 18.1}, "r²SCAN-D4 against ωB97M-V": {"on_each_member's_sign": {"agree": 4, "disagree": 0, "too_close_to_tell": 1}, "on_each_pair's_order": {"agree": 5, "disagree": 0, "too_close_to_tell": 5}, "mean_difference": 0.042, "mean_absolute_difference_as_percent_of_the_mean_size": 14.8, "mean_absolute_difference_in_changes_between_members_as_percent_of_their_mean_size": 40.2}, "B2GP-PLYP-D3(BJ) against ωB97M-V": {"on_each_member's_sign": {"agree": 4, "disagree": 1}, "on_each_pair's_order": {"agree": 4, "disagree": 3, "too_close_to_tell": 3}, "mean_difference": 0.772, "mean_absolute_difference_as_percent_of_the_mean_size": 76.0, "mean_absolute_difference_in_changes_between_members_as_percent_of_their_mean_size": 62.4}, "CCSD(T) against ωB97M-V": {"on_each_member's_sign": {"agree": 4, "disagree": 0, "too_close_to_tell": 1}, "on_each_pair's_order": {"agree": 7, "disagree": 0, "too_close_to_tell": 3}, "mean_difference": 0.052, "mean_absolute_difference_as_percent_of_the_mean_size": 11.8, "mean_absolute_difference_in_changes_between_members_as_percent_of_their_mean_size": 27.3}}}]}